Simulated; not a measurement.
{"formula": "ZnO", "crystal": "ZnO", "space_group": "P6_3mc", "property": "how much a point defect lowers the lattice thermal conductivity", "of": {"defect": "P on Zn's site", "site": "2b (0.3333, 0.6667, -0.0003)", "charge": 3, "unpaired_electrons": 0, "guest's_distance_from_that_site_in_r²SCAN_Å": 0.03, "masses_amu": {"P": 31.0, "Zn": 65.4}, "1e20_per_cm3_as_percent_of_the_atoms": 0.12}, "series": ["Defects on Zn's site in ZnO, at a charge of +3, as scatterers of heat", "P on Zn's site in ZnO, at each charge, as a scatterer of heat", "P on Zn's site in different crystals, at a charge of +3, as a scatterer of heat"], "method": {"programs": "VASP 6.6.1 for the forces, phono3py 4.13 for three-phonon scattering and the Boltzmann equation, FourPhonon 1.3 for four-phonon scattering, and our own scripts for the sum over the three lowest branches, isotope scattering (by Tamura's formula), relaxations, force constants and T-matrix", "steps": ["The defect's spin and starting structure were taken from a separate search of ours in VASP, among several structures.", "It was relaxed in r²SCAN in supercells of 72 and 192 sites, and from r²SCAN's structure in HSE06 and in PBEsol in 72, each at that method's own lattice constants, in a uniform background charge. Since one k-point can distort a defect in the small supercell, r²SCAN relaxed it there with 3 symmetric ones, and the force that one alone then leaves was taken out of the other two methods' relaxations. Its distances and stretching constants are given for the large supercell in r²SCAN, and for the small one in the other two.", "In each of those, force constants were calculated for the guest and its first neighbours, and for any far-moved or spin-bearing atoms and their neighbours, by moves of ±0.02 Å, with symmetry used for equivalent atoms. In r²SCAN's small supercell that was done for the nearest 18 atoms, out to about the second neighbours, and every method takes the outer ones' part from there. HSE06 and PBEsol take the change from the small supercell to the large one from r²SCAN. Further out, to about 9 Å, the change in the force constants comes from the defect's strain and the pure crystal's third-order constants.", "Each phonon's rate of scattering is the T-matrix's, which holds to all orders for one defect in an endless crystal (after Mingo and others, 2010). It's averaged over the defect's orientations, multiplied by the concentration, and added to the phonon's other rates. A rate that is given for a frequency is a weighted mean over the phonons within about 12% of it, each scaled to it as the fourth power (or within about 20% and as the square, for the pure crystal's). So near a sharp resonance it can be far from the rate at that very frequency. Mass and bonds interfere, so their separate parts don't add up to the whole. A resonance here is a frequency at which one scattering channel's phase shift rises through an odd multiple of π/2, where that channel scatters as strongly as it can. It may be sharp or very broad, and is counted only if the shift goes on by at least 0.1π before it falls back. The shifts are found with the crystal's spectrum smoothed over about 0.2% of its highest frequency, so a resonance that needs a sharper feature of that spectrum, such as a flat band's edge, isn't counted. In 200 tests on coarser grids of frequencies and wavevectors, 96% gave the same result within 3%. In the others the lowest resonance moved by up to 60%, or was found on only one grid.", "The pure crystal was relaxed in each method, at 0 K and with no thermal expansion. HSE06's was relaxed in r²SCAN with the hybrid's change in the forces and stress added, as found in a supercell of 72 atoms.", "Its harmonic force constants come from moving each atom by ±0.02 Å, in r²SCAN in a supercell of 192 atoms. HSE06's and PBEsol's are those, plus the method's own difference from r²SCAN in 72 atoms. Each supercell has one k-point, away from Γ, and a cutoff of 420 eV. The dipoles' long-range part has VASP's Born charges in PBEsol, and the electronic permittivity in r²SCAN from our DFT code. It's multiplied by 1.09 in HSE06 and 0.88 in PBEsol, as fitted to their distant force constants.", "Its third- and fourth-order constants were fitted to the forces in small, randomly shaken supercells, in r²SCAN and in PBEsol. HSE06 has no fit of its own. It takes r²SCAN's, with the third order multiplied by 0.94, the ratio of the two methods' cubic forces in one shaken supercell.", "The conductivity is the lattice's alone, with three-phonon, four-phonon and natural isotope scattering, and is a mean over directions unless one is named. Relaxation times were summed over a mesh of 10,625 wavevectors, except in the three lowest branches, which our own script summed over 6,000 distinct ones that crowd towards Γ. There the three- and four-phonon rates are interpolated, with the three-phonon ones near Γ calculated on meshes two and four times as fine. For longer waves than were calculated, both are taken to fall as the square of the frequency. What the full solution of the Boltzmann equation adds to the relaxation times' result was taken from a mesh of 2,025 wavevectors, and the tunnelling between branches was added."], "known_error": "This method missed our pass mark against measurements at 300 K. For 11 impurities that give few free carriers, r²SCAN's added thermal resistivity is typically off by a factor of 1.6, either way, where the mark was 1.5. The worst three are off by 2.5 to 3, and the conductivity itself typically by 22%. Of 21 pairs of their samples that differ clearly, 15 are in the right order. A twelfth impurity gave no result. No oxide is in that check. It's much worse for dopants that give free carriers. For five in Si, 3C-SiC and GaN, the measured added resistivity is typically four times r²SCAN's, and can be far more, probably because the carriers' own scattering is left out. So these values aren't those of a crystal with that many free carriers. The change in the force constants is cut off beyond the nearest atoms, in every method alike. Against r²SCAN's own forces for a frozen sound wave, on ten dopants, that put the bonds' part of the scattering off by about 10% in the middle of the acoustic band, and by a typical factor of 1.5 (2.7 at worst) at the lowest frequencies tested, either way. Against published calculations of 12 defects, r²SCAN's added resistivity is within 40% for nine. For three shallow dopants it's about two to four times smaller than theirs, which we haven't explained."}, "results": {"r²SCAN": {"mean_conductivity_at_300_K_without_free_carriers_W_per_m_K": {"pure": 45.6, "1e17 per cm³": 45.5, "1e18 per cm³": 44.6, "1e19 per cm³": 38.1, "1e20 per cm³": 21.1, "1e21 per cm³": 7.9}, "defects_per_cm3_that_lower_it_by": {"a tenth": 5.2e+18, "half": 8e+19}, "with_1e20_defects_per_cm3": {"fall_at_300_K_percent": 54, "added_thermal_resistivity_at_300_K_m_K_per_kW": 26, "conductivity_at_300_K_with_part_of_the_scattering_W_per_m_K": {"the change of mass alone": 42.4, "the change of the bonds alone": 21.0}, "other_conductivities_W_per_m_K": {"across c, at 300 K": {"pure": 44.1, "with_defects": 20.6}, "along c, at 300 K": {"pure": 48.6, "with_defects": 21.9}, "at 200 K": {"pure": 77.9, "with_defects": 28.9}, "at 400 K": {"pure": 31.5, "with_defects": 16.8}, "at 600 K": {"pure": 18.9, "with_defects": 11.9}, "with boundaries that limit free paths to 20 nm, at 300 K": {"pure": 11.0, "with_defects": 7.11}, "with boundaries that limit free paths to 100 nm, at 300 K": {"pure": 22.2, "with_defects": 11.1}, "with boundaries that limit free paths to 1000 nm, at 300 K": {"pure": 36.3, "with_defects": 16.1}}, "below_which_half_of_the_heat_is_carried_by_relaxation_times_at_300_K": {"frequency_THz": {"pure": 2.4}, "free_path_nm": {"pure": 98}}, "mean_scattering_rates_of_phonons_at_300_K_per_ns": {"1.5 THz": {"by_their_mass_alone": 0.23, "in_the_pure_crystal": 14}, "2 THz": {"by_the_defects": 120, "by_their_mass_alone": 0.73, "by_their_bonds_alone": 120, "in_the_pure_crystal": 22}, "3 THz": {"by_the_defects": 130, "by_their_mass_alone": 7.3, "by_their_bonds_alone": 130, "in_the_pure_crystal": 72}, "4 THz": {"by_the_defects": 120, "by_their_mass_alone": 19, "by_their_bonds_alone": 130, "in_the_pure_crystal": 120}}}, "lowest_resonance": {"frequency_THz": 2.1}, "the_guest's_neighbours": [{"to": "4 O", "distance_Å": 1.56, "stretching_constant_eV_per_Å2": 25.1}], "Zn's_neighbours_in_the_pure_crystal": [{"to": "3 O", "distance_Å": 1.97, "stretching_constant_eV_per_Å2": 6.0}, {"to": "1 O", "distance_Å": 1.98, "stretching_constant_eV_per_Å2": 5.6}], "principal_stiffnesses_against_moving_that_atom_alone_eV_per_Å2": {"P": [52.8, 54.3, 54.3], "Zn in the pure crystal": [10.8, 11.5, 11.5]}}, "HSE06": {"mean_conductivity_at_300_K_without_free_carriers_W_per_m_K": {"pure": 51.5, "1e17 per cm³": 51.4, "1e18 per cm³": 49.9, "1e19 per cm³": 41.0, "1e20 per cm³": 21.9, "1e21 per cm³": 8.26}, "defects_per_cm3_that_lower_it_by": {"a tenth": 3.7e+18, "half": 6.3e+19}, "with_1e20_defects_per_cm3": {"fall_at_300_K_percent": 58, "added_thermal_resistivity_at_300_K_m_K_per_kW": 26, "conductivity_at_300_K_with_part_of_the_scattering_W_per_m_K": {"the change of mass alone": 48.1, "the change of the bonds alone": 21.9}, "other_conductivities_W_per_m_K": {"across c, at 300 K": {"pure": 50.4, "with_defects": 21.8}, "along c, at 300 K": {"pure": 53.7, "with_defects": 22.0}, "at 200 K": {"pure": 88.8, "with_defects": 30.1}, "at 400 K": {"pure": 35.4, "with_defects": 17.4}, "at 600 K": {"pure": 21.1, "with_defects": 12.5}, "with boundaries that limit free paths to 20 nm, at 300 K": {"pure": 11.0, "with_defects": 6.9}, "with boundaries that limit free paths to 100 nm, at 300 K": {"pure": 22.6, "with_defects": 10.5}, "with boundaries that limit free paths to 1000 nm, at 300 K": {"pure": 39.1, "with_defects": 15.6}}, "below_which_half_of_the_heat_is_carried_by_relaxation_times_at_300_K": {"frequency_THz": {"pure": 2.3}, "free_path_nm": {"pure": 140}}, "mean_scattering_rates_of_phonons_at_300_K_per_ns": {"1.5 THz": {"by_their_mass_alone": 0.2, "in_the_pure_crystal": 11}, "2 THz": {"by_the_defects": 190, "by_their_mass_alone": 0.64, "by_their_bonds_alone": 190, "in_the_pure_crystal": 18}, "3 THz": {"by_the_defects": 130, "by_their_mass_alone": 5.2, "by_their_bonds_alone": 130, "in_the_pure_crystal": 66}, "4 THz": {"by_the_defects": 140, "by_their_mass_alone": 17, "by_their_bonds_alone": 150, "in_the_pure_crystal": 130}}}, "lowest_resonance": {"frequency_THz": 1.9}, "the_guest's_neighbours": [{"to": "4 O", "distance_Å": 1.56, "stretching_constant_eV_per_Å2": 25.9}], "Zn's_neighbours_in_the_pure_crystal": [{"to": "3 O", "distance_Å": 1.98, "stretching_constant_eV_per_Å2": 5.6}, {"to": "1 O", "distance_Å": 1.99, "stretching_constant_eV_per_Å2": 5.2}], "principal_stiffnesses_against_moving_that_atom_alone_eV_per_Å2": {"P": [55.2, 57.0, 57.0], "Zn in the pure crystal": [10.6, 11.4, 11.4]}}, "PBEsol": {"mean_conductivity_at_300_K_without_free_carriers_W_per_m_K": {"pure": 44.0, "1e17 per cm³": 43.8, "1e18 per cm³": 42.9, "1e19 per cm³": 36.5, "1e20 per cm³": 20.3, "1e21 per cm³": 7.69}, "defects_per_cm3_that_lower_it_by": {"a tenth": 5e+18, "half": 8e+19}, "with_1e20_defects_per_cm3": {"fall_at_300_K_percent": 54, "added_thermal_resistivity_at_300_K_m_K_per_kW": 27, "conductivity_at_300_K_with_part_of_the_scattering_W_per_m_K": {"the change of mass alone": 40.9, "the change of the bonds alone": 20.2}, "other_conductivities_W_per_m_K": {"across c, at 300 K": {"pure": 42.8, "with_defects": 19.8}, "along c, at 300 K": {"pure": 46.3, "with_defects": 21.1}, "at 200 K": {"pure": 75.2, "with_defects": 28.0}, "at 400 K": {"pure": 30.4, "with_defects": 16.1}, "at 600 K": {"pure": 17.9, "with_defects": 11.3}, "with boundaries that limit free paths to 20 nm, at 300 K": {"pure": 10.4, "with_defects": 6.64}, "with boundaries that limit free paths to 100 nm, at 300 K": {"pure": 20.8, "with_defects": 10.3}, "with boundaries that limit free paths to 1000 nm, at 300 K": {"pure": 34.5, "with_defects": 15.3}}, "below_which_half_of_the_heat_is_carried_by_relaxation_times_at_300_K": {"frequency_THz": {"pure": 2.2}, "free_path_nm": {"pure": 110}}, "mean_scattering_rates_of_phonons_at_300_K_per_ns": {"1.5 THz": {"by_their_mass_alone": 0.24, "in_the_pure_crystal": 13}, "2 THz": {"by_the_defects": 160, "by_their_mass_alone": 0.79, "by_their_bonds_alone": 160, "in_the_pure_crystal": 22}, "3 THz": {"by_the_defects": 130, "by_their_mass_alone": 8.1, "by_their_bonds_alone": 130, "in_the_pure_crystal": 77}, "4 THz": {"by_the_defects": 120, "by_their_mass_alone": 22, "by_their_bonds_alone": 120, "in_the_pure_crystal": 120}}}, "lowest_resonance": {"frequency_THz": 2.0}, "the_guest's_neighbours": [{"to": "4 O", "distance_Å": 1.58, "stretching_constant_eV_per_Å2": 23.3}], "Zn's_neighbours_in_the_pure_crystal": [{"to": "4 O", "distance_Å": 1.97, "stretching_constant_eV_per_Å2": 5.6}], "principal_stiffnesses_against_moving_that_atom_alone_eV_per_Å2": {"P": [49.5, 50.8, 50.8], "Zn in the pure crystal": [10.4, 10.9, 10.9]}}}, "structure": {"host": {"cell_in_Å": {"r²SCAN": {"a": 3.241, "c": 5.22}, "HSE06": {"a": 3.255, "c": 5.244}, "PBEsol": {"a": 3.236, "c": 5.225}}, "sites_in_r²SCAN": [["Zn", "2b", 0.3333, 0.6667, -0.0003], ["O", "2b", 0.3333, 0.6667, 0.3793]], "starting_structure": "a measured one from the Crystallography Open Database"}, "the_guest's_place_in_r²SCAN_as_fractions_of_the_cell": [0.333, 0.667, 0.005], "nearby_atoms_in_r²SCAN_in_Å_from_the_guest_with_x_along_a_and_y_in_the_plane_of_a_and_b": [["P", 0.0, 0.0, 0.0], ["O", 1.28, -0.74, -0.51], ["O", 0.0, 1.48, -0.51], ["O", -1.28, -0.74, -0.51], ["O", 0.0, 0.0, 1.57], ["O", 0.0, 0.0, -3.27], ["Zn", 1.72, -1.0, 2.62], ["Zn", 0.0, 1.99, 2.62], ["Zn", -1.73, -1.0, 2.62], ["Zn", 1.62, -0.93, -2.77], ["Zn", -1.73, 2.86, 0.01], ["Zn", 0.0, 1.87, -2.77], ["Zn", 1.61, -2.92, 0.01], ["Zn", 3.34, 0.07, 0.01], ["Zn", 1.73, 2.86, 0.01], ["Zn", -3.34, 0.07, 0.01], ["Zn", -1.62, -0.93, -2.77], ["Zn", -1.61, -2.92, 0.01]]}, "notes": {"on all the methods": ["These values are for this defect alone, spread at random, with no clusters or precipitates. The higher concentrations may be far more than the crystal can dissolve.", "A charged defect comes with free carriers or with other defects that balance its charge, and their own scattering is left out, as is any heat that carriers conduct. For a shallow dopant, the free carriers can scatter more than the dopant does.", "The charge's pull on the ions is included only within the supercell. In 16 tests in r²SCAN, carrying it on to 11 Å by Coulomb's law typically raised the added resistivity by about 10% (from −4 to +21%), so it's probably a little low here, unless other charges screen that pull. The rates at the lowest frequencies typically rose by half, and at most nearly threefold, while some others fell. In 56 more tests it moved the lowest resonance by over 10% in about a tenth, and at most by a factor of two.", "Spin–orbit coupling is left out.", "In r²SCAN, the added resistivity at 1e20 per cm³ changes by 4.6% without the finest mesh of wavevectors, by relaxation times, and by 0.15% if the second neighbours' own force constants come from the strain alone.", "The pure crystal's own force constants and scattering rates were calculated once beforehand, in 715 core-hours, which the runs below leave out.", "VASP prints its BRMIX warning once in a charged cell's first, rough run, since that starts from neutral atoms' density. That one is harmless."]}, "run_times": ["r²SCAN relaxation in VASP, 4 runs (72 to 192 atoms): 584 to 1,761 s each on 32 vCPUs (AMD EPYC, Intel Xeon).", "r²SCAN relaxation in VASP (72 atoms): 152 s on 16 vCPUs (Intel Xeon).", "r²SCAN force constants in VASP, 2 runs (72 atoms): 3,039 to 3,043 s each on 16 vCPUs (AMD EPYC, Intel Xeon).", "the change in the force constants, and the supercell's stability, 8 runs: 1 to 2 s each on 4 vCPUs (AMD EPYC).", "r²SCAN force constants in VASP, 6 runs (192 atoms): 2,521 to 5,438 s each on 32 vCPUs (AMD EPYC, Intel Xeon).", "the T-matrix, and the Boltzmann equation in phono3py, 3 runs: 171 to 240 s each on 16 vCPUs (AMD EPYC, Intel Xeon).", "the scattering's phase shifts, for any resonances, 3 runs: 57 to 72 s each on 16 vCPUs (AMD EPYC, Intel Xeon).", "HSE06 relaxation in VASP (72 atoms): 1,129 s on 32 vCPUs (AMD EPYC).", "HSE06 force constants in VASP, 6 runs (72 atoms): 1,461 to 1,793 s each on 32 vCPUs (AMD EPYC, Intel Xeon).", "PBEsol relaxation in VASP (72 atoms): 261 s on 16 vCPUs (AMD EPYC).", "PBEsol force constants in VASP (72 atoms): 2,366 s on 16 vCPUs (AMD EPYC)."]}